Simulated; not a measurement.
{"formula": "MgGa4S7", "space_group": "Pmn2_1", "property": "electric field gradients and quadrupole couplings", "method": {"name": "r²SCAN", "program": "dft", "known_error": "In our tests on 74 crystals, 83 quadrupole couplings of various elements lay typically 10% from the measured ones, and within 25% four times in five, though small ones can be far off."}, "notes": ["The gradients are for atoms at rest. Vzz is the tensor's principal value of largest size. A coupling is the size of eQVzz/h, for the isotope's tabulated quadrupole moment Q (Stone, IAEA, INDC(NDS)-0833, 2021). A site's number counts its element's sites in the structure's order.", "The remaining notes are on the crystal's structure and ground state.", "The gap in r²SCAN is typically 20 to 30% too narrow, by our tests."], "caution": "Some of these results are doubtful; see the notes after them.", "structure": {"cell": {"a": 14.984, "b": 6.208, "c": 6.127}, "sites": [["Mg", "2a", 0, 0.0509, 0], ["Ga", "4b", 0.1203, 0.6382, 0.1337], ["Ga", "4b", 0.2461, 0.8497, 0.6443], ["S", "2a", 0, 0.7892, 0.2967], ["S", "4b", 0.1118, 0.757, 0.7839], ["S", "4b", 0.1168, 0.2844, 0.2194], ["S", "4b", 0.2479, 0.7963, 0.2663]], "relaxed_in": "r²SCAN", "starting_structure": "a guess, made by putting other elements into another crystal's structure, and relaxing or resizing it with learned potentials"}, "values": {"sites": {"Mg": {"Vzz_1e21_V_per_m2": -0.45, "asymmetry": 0.34, "isotope": "25Mg", "quadrupole_coupling_size_MHz": 2.18, "highest_NQR_line_MHz": 0.641}, "Ga1": {"Vzz_1e21_V_per_m2": 3.14, "asymmetry": 0.91, "Vzz_axis": "at 76° to its shortest bond (to S)", "isotope": "69Ga", "quadrupole_coupling_size_MHz": 13.0, "highest_NQR_line_MHz": 7.34}, "Ga2": {"Vzz_1e21_V_per_m2": -6.5, "asymmetry": 0.39, "Vzz_axis": "at 23° to its shortest bond (to S)", "isotope": "69Ga", "quadrupole_coupling_size_MHz": 26.9, "highest_NQR_line_MHz": 13.8}, "S1": {"Vzz_1e21_V_per_m2": -8.87, "asymmetry": 0.88, "isotope": "33S", "quadrupole_coupling_size_MHz": 14.9, "highest_NQR_line_MHz": 8.35}, "S2": {"Vzz_1e21_V_per_m2": -10.7, "asymmetry": 0.88, "isotope": "33S", "quadrupole_coupling_size_MHz": 18.0, "highest_NQR_line_MHz": 10.1}, "S3": {"Vzz_1e21_V_per_m2": -10.6, "asymmetry": 0.54, "isotope": "33S", "quadrupole_coupling_size_MHz": 17.7, "highest_NQR_line_MHz": 9.29}, "S4": {"Vzz_1e21_V_per_m2": -9.37, "asymmetry": 0.12, "isotope": "33S", "quadrupole_coupling_size_MHz": 15.7, "highest_NQR_line_MHz": 7.88}}}, "ground_state": {"method": "r²SCAN", "program": "dft", "energy_above_hull_meV_per_atom": 79, "magnetic_order": "none"}, "notes_on_the_results": {"notes": ["By Löwdin's projections, Ga1's p orbital along the axis of Vzz holds 0.55 electrons, and the two across it 0.58 each on average; Ga2's p orbital along the axis of Vzz holds 0.60 electrons, and the two across it 0.52 each on average. These counts move charge from anions to cations, so they compare only between sites with like neighbours, and to about 0.03 electron. In our tests an imbalance of under 0.2 electron followed the gradient poorly.", "Where the asymmetry is near 1, Vzz's sign and axis say little."]}, "run_times": {"this_property": ["r²SCAN single point with electric field gradients (24 atoms, 72 k-points): 22 s on 16 vCPUs (AMD EPYC).", "r²SCAN single point (24 atoms, 72 k-points): 32 s on 16 vCPUs (AMD EPYC).", "Together these used 14 vCPU-minutes."]}}